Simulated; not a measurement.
{"formula": "RbInSnF6", "space_group": "P312", "property": "refractive index and optical absorption", "method": {"name": "r²SCAN by independent particles, moved to HSE06's gap, without excitons, local fields, phonons or spin–orbit coupling", "program": "dft", "known_error": "In our tests on 54 crystals with direct gaps over 1.2 eV, it missed the refractive index measured below the gap by 3% on average, while Abbe numbers were about a quarter too high, and absorption near the edge was often only half the measured."}, "notes": ["The onsets rest on HSE06's gap, which is too narrow in such halides, and leave out excitons, which lower a real edge and so take back part of that error. In our tests on five, that gap lay from 1.5 eV under the measured edge of absorption to 0.3 above it.", "The remaining notes are on the crystal's structure and ground state.", "The gap of a halide in r²SCAN is typically 25 to 35% too narrow, by our tests."], "structure": {"cell": {"a": 6.132, "c": 5.612}, "sites": [["Rb", "1a", 0, 0, 0], ["In", "1d", "1/3", "2/3", 0.5], ["Sn", "1f", "2/3", "1/3", 0.5], ["F", "6l", 0.0353, 0.3925, 0.2981]], "relaxed_in": "r²SCAN", "starting_structure": "a calculated one from the Alexandria database"}, "values": {"refractive_index_at_long_wavelengths": 1.55, "electronic_permittivity": 2.39, "refractive_index_at_589_nm": 1.57, "refractive_index_at_589_nm_by_polarisation": {"across c": 1.59, "along c": 1.54}, "birefringence_at_long_wavelengths": 0.042, "birefringence_at_589_nm": 0.044, "abbe_number": 26, "onset_of_direct_absorption_at_1_per_μm_eV": 5.15, "onset_above_band_gap_eV": 0.35, "onset_of_direct_absorption_at_10_per_μm_eV": 5.16, "direct_absorption_at_589_nm_per_μm": 0, "efficiency_of_an_ideal_solar_cell_0.5_μm_thick_by_direct_absorption_percent": 0.0}, "ground_state": {"method": "r²SCAN", "program": "dft", "energy_above_hull_meV_per_atom": 93, "magnetic_order": "none"}, "notes_on_the_results": {"notes": ["Every transition is moved up by 0.87 eV, which makes the least direct gap 5.15 eV, as in HSE06. The band gap in HSE06 is 4.80 eV, and without phonons nothing is absorbed between the two.", "The transition across r²SCAN's least direct gap, at A, is allowed: its Kane energy 2|p|²/m is 1.47 eV, as a mean over polarisations (0.00 across c and 4.4 along c).", "Up to 12 eV, the mean ε₂, smoothed by 0.1 eV, has 5 peaks, of which the lowest in energy and the most prominent are 4.7 at 5.4 eV, 1.2 at 6.8 eV, 1.2 at 7.6 eV and 1.9 at 8.6 eV."]}, "run_times": {"this_property": ["HSE06 single point with band energies (9 atoms, 36 k-points, bands at 5 k-points): 26 s on 16 vCPUs (Intel Xeon).", "r²SCAN single point with independent-particle optics (9 atoms, 5×5×5 k-mesh, 75 bands, k·p interpolation between the k-points): 34 s on 4 vCPUs (Intel Xeon).", "r²SCAN single point with independent-particle optics (9 atoms, 5×5×5 k-mesh, 1 k-point for the optics, 19 empty bands): 19 s on 4 vCPUs (Intel Xeon).", "Together these used 10 vCPU-minutes."]}}